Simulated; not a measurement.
{"title": "Sc dissolved in WC", "series": ["Guests in WC, on the W site", "Sc in conducting carbides, on a metal's site"], "method": "Plane-wave PAW DFT in our DFT code, in a neutral periodic cell of the ideal crystal, of fixed size, at 0 K, with no zero-point energy or spin–orbit coupling. The learned potential PET-OMat-S 1.0 proposed starting structures, and gives none of the values. r²SCAN relaxed them with quicker settings: a 2×2×2 k-mesh, a smearing of 0.2 eV, coarser grids, larger cores for a host's late metals, and plane waves that fade out around 390 eV. r²SCAN's energies are single points at those structures, on a 6×6×6 mesh (interpolated from a coarser one) with that cutoff at 390 eV and a search for lower electronic and magnetic states, and are extrapolated from a smearing of 0.1 eV to none. PBEsol, RPBE and optB86b-vdW gave single points on the coarse mesh, with spin only where r²SCAN has moments and with those structures stretched to each one's own lattice, and take r²SCAN's correction for the mesh.", "definitions": "A solution energy is that of putting one guest atom in the crystal, and is positive where that costs energy. The guest comes from hexagonal close-packed Sc. A removed host atom goes to a reservoir at either of two limits. Each is where the host meets that pure element (body-centred cubic W; diamond) or, if that comes first, where the other element's vacancies cost nothing. Each method has its own limits, which are named as in r²SCAN. These are outer bounds, which ignore antisites, the host's other compounds and any that the guest would form. A relaxation volume is by how much the defect would swell the crystal at a fixed shape (which the bulk modulus also assumes), from the cell's pressure. The strain energy is roughly what that swelling would take off the solution energy, and hasn't been taken off. A route's highest saddle includes the making of any vacancy, and so is its activation energy in equilibrium, along its easiest direction. Routes and sites that aren't listed aren't compared, and may be lower.", "known_errors": "These solution energies haven't been checked against measurements. In compounds, activation energies were on average 51% off the measured ones, and 9 of 10 were too high. That misses our mark for the values. In tests, a final mesh 1.6 times as dense moved 9 solution energies by 0.03 eV on average (0.9% of their size, and 0.06 eV at most). Cells of twice the size moved 15 solution energies by 0.05 eV on average (1.4% of their size, and 0.19 eV at most). VASP in our DFT code's place moved 9 solution energies by 0.01 eV on average (0.3% of their size, and 0.03 eV at most).", "doubts": ["Some of these results are doubtful; see the notes after them."], "host": {"name": "WC", "structure": "WC type", "space_group": "P-6m2 (187)", "r²SCAN lattice constants, Å": [2.913, 2.913, 2.836], "r²SCAN bulk modulus, GPa": 404, "supercell": "128 sites, at least 11.34 Å from their images", "formation energy, eV per atom": {"r²SCAN": -0.23, "PBEsol": -0.25, "RPBE": -0.2, "optB86b-vdW": -0.25}, "r²SCAN mean Bader charges, e": {"W": 1.49, "C": -1.49}, "r²SCAN chemical potentials, in eV from the pure elements'": {"W-rich": {"W": 0.0, "C": -0.46}, "C-rich": {"W": -0.46, "C": 0.0}}}, "sites": {"on the W site": {"solution energy, eV": {"against pure W": {"r²SCAN": 1.74, "PBEsol": 1.78, "RPBE": 1.76, "optB86b-vdW": 1.58}, "W-rich": {"r²SCAN": 1.74, "PBEsol": 1.78, "RPBE": 1.76, "optB86b-vdW": 1.58}, "C-rich": {"r²SCAN": 1.28, "PBEsol": 1.29, "RPBE": 1.35, "optB86b-vdW": 1.09}}, "agreement": "r²SCAN, PBEsol, RPBE and optB86b-vdW put its value against pure W from 1.58 to 1.78 eV, a spread of 11% of r²SCAN's value.", "in r²SCAN": {"guest's nearest atoms' distances, Å": {"C": [2.28, 2.28, 2.28, 2.28, 2.28, 2.28], "W": [2.83, 2.83, 2.92, 2.92, 2.93, 2.93, 2.93, 2.93]}, "guest's Bader charge, e": 1.6, "guest's Bader volume, Å³": 8.3, "guest's moment, μB": 0.0, "relaxation volume, Å³": 3.2, "those distances in the perfect crystal, Å": {"C": [2.2, 2.2, 2.2, 2.2, 2.2, 2.2], "W": [2.84, 2.84]}, "guest's distance from the site, Å": 0.0, "largest move of a host atom, Å": 0.08, "strain energy of the fixed cell, eV": 0.01, "atoms around the guest (x y z from it, Å)": "C 0.00 1.73 -1.48; C -1.50 -0.87 -1.48; C 0.00 1.73 1.48; C -1.50 -0.87 1.48; C 1.50 -0.87 -1.48; C 1.50 -0.87 1.48; W 0.00 0.00 -2.83; W 0.00 0.00 2.83; W -1.45 2.54 0.00; W -2.92 -0.01 0.00; W 1.46 2.54 0.00; W -1.47 -2.53 0.00; W 2.93 -0.01 0.00; W 1.47 -2.53 0.00"}}}, "compared": {"W-rich": {"each route's highest saddle over the guest on its lowest site, eV": {"by W vacancies": {"r²SCAN": 9.61, "PBEsol": 10.05, "RPBE": 9.12, "optB86b-vdW": 9.74}}}, "C-rich": {"each route's highest saddle over the guest on its lowest site, eV": {"by W vacancies": {"r²SCAN": 9.15, "PBEsol": 9.55, "RPBE": 8.71, "optB86b-vdW": 9.25}}}}, "notes_on_the_results": {"doubts": ["In r²SCAN the guest and a vacancy on the W sites still attract by 0.30 eV when 5.05 Å apart. If that comes from the cell's size, that site's solution, binding and activation energies are off by up to as much.", "The route by W vacancies has doubts, which its own record lists."]}, "run_times": ["r²SCAN relaxation of the perfect supercell, in our DFT code (128 atoms): 47 s on 16 vCPUs (AMD EPYC).", "r²SCAN single points at the full cutoff, on the fine mesh with a search for lower electronic states, and on the coarse mesh, in our DFT code (128 atoms): 577 s on 16 vCPUs (AMD EPYC).", "single points in PBEsol, RPBE, optB86b-vdW, in our DFT code (128 atoms): 96 s on 8 vCPUs (AMD EPYC).", "relaxations of a reference crystal or molecule in each functional, in our DFT code, 8 runs (1 to 8 atoms): 4 to 17 s each on 8 vCPUs (AMD EPYC).", "a search for single sites' forms with the learned potential PET-OMat-S 1.0, which only proposes structures (128 atoms): 46 s on 4 vCPUs (Intel Xeon).", "r²SCAN relaxations of one site, in our DFT code (128 atoms): 75 s on 8 vCPUs (AMD EPYC 9755).", "r²SCAN single points at the full cutoff, on the fine mesh with a search for lower electronic states, and on the coarse mesh, in our DFT code (128 atoms): 33 s on one H100.", "single points in PBEsol, RPBE, optB86b-vdW, in our DFT code (128 atoms): 9 s on one H100."]}